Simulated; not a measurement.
{"formula": "Pr7Ni2Si5", "space_group": "Pnma", "property": "electric field gradients and quadrupole couplings", "method": {"name": "r²SCAN", "program": "our DFT code", "known_error": "In our tests on 74 crystals, none a known magnet or with a U, 83 quadrupole couplings lay typically 10% from the measured ones, but small ones can be far off, and in four salts with nearly degenerate d orbitals Fe's Mössbauer splittings were mostly 1.6 to 3 times too large."}, "notes": ["The gradients are for atoms at rest. Vzz is the tensor's principal value of largest size. A coupling is the size of eQVzz/h, for the isotope's tabulated quadrupole moment Q (Stone, IAEA, INDC(NDS)-0833, 2021). A site's number counts its element's sites in the structure's order.", "The gradients are those of the magnetic state, whose order, uneven filling of the orbitals or slight distortion can give a site a gradient or an asymmetry that the structure's symmetry forbids. Where it makes a site's atoms differ, the largest is given. An NQR line leaves out the hyperfine field of that order, which would split it.", "In our tests on five metals of lanthanides with 4f in the core, each relaxed in both codes, our DFT code's and VASP's gradients at atoms other than the lanthanide and Pt differed by up to a quarter, and small ones and their asymmetries by more.", "Any hyperfine field from the 4f moments of Pr is left out.", "The remaining notes are on the crystal's structure and ground state.", "Pr is calculated as trivalent, with its 4f electrons held in the core, so their moment and levels are left out. Its PAW file is pslibrary's, regenerated with an added f projector that was set by agreement with VASP."], "caution": "Some of these results are doubtful; see the notes after them.", "structure": {"cell": {"a": 23.236, "b": 4.312, "c": 13.748}, "sites": [["Pr", "4c", 0.0188, 0.25, 0.1158], ["Pr", "4c", 0.0687, 0.25, 0.5434], ["Pr", "4c", 0.2257, 0.25, 0.3954], ["Pr", "4c", 0.2349, 0.25, 0.6586], ["Pr", "4c", 0.3657, 0.25, 0.5238], ["Pr", "4c", 0.3826, 0.25, 0.2487], ["Pr", "4c", 0.397, 0.25, 0.8045], ["Ni", "4c", 0.0194, 0.25, 0.743], ["Ni", "4c", 0.2275, 0.25, 0.0281], ["Si", "4c", 0.0057, 0.25, 0.34], ["Si", "4c", 0.0731, 0.25, 0.8916], ["Si", "4c", 0.1678, 0.25, 0.1782], ["Si", "4c", 0.1792, 0.25, 0.8766], ["Si", "4c", 0.3327, 0.25, 0.0276]], "relaxed_in": "r²SCAN", "starting_structure": "a calculated one from the Materials Project"}, "values": {"sites": {"Pr1": {"Vzz_1e21_V_per_m2": null}, "Pr2": {"Vzz_1e21_V_per_m2": null}, "Pr3": {"Vzz_1e21_V_per_m2": null}, "Pr4": {"Vzz_1e21_V_per_m2": null}, "Pr5": {"Vzz_1e21_V_per_m2": null}, "Pr6": {"Vzz_1e21_V_per_m2": null}, "Pr7": {"Vzz_1e21_V_per_m2": null}, "Ni1": {"Vzz_1e21_V_per_m2": 7.08, "asymmetry": 0.53, "Vzz_axis": "at 90° to its shortest bond (to Si)", "isotope": "61Ni", "quadrupole_coupling_size_MHz": 27.7, "highest_NQR_line_MHz": 14.5}, "Ni2": {"Vzz_1e21_V_per_m2": 6.03, "asymmetry": 0.54, "Vzz_axis": "along b", "isotope": "61Ni", "quadrupole_coupling_size_MHz": 23.6, "highest_NQR_line_MHz": 12.4}, "Si1": {"Vzz_1e21_V_per_m2": 0.96, "asymmetry": 0.6}, "Si2": {"Vzz_1e21_V_per_m2": 2.61, "asymmetry": 0.26}, "Si3": {"Vzz_1e21_V_per_m2": 0.75, "asymmetry": 0.85}, "Si4": {"Vzz_1e21_V_per_m2": 2.34, "asymmetry": 0.2}, "Si5": {"Vzz_1e21_V_per_m2": 0.71, "asymmetry": 0.1}}}, "ground_state": {"method": "r²SCAN", "program": "our DFT code", "energy_above_hull_meV_per_atom": 0, "magnetic_order_without_4f_moments": "ferromagnetic", "kind_of_order_is_decided_in_this_method": false}, "notes_on_the_results": {"notes": ["In 10²¹ V/m², Vzz comes out as −3.01 (asymmetry 0.22) at Pr1, −4.97 (asymmetry 0.62) at Pr2, +2.55 (asymmetry 0.06) at Pr3, +6.27 (asymmetry 0.08) at Pr4, +15.2 (asymmetry 0.19) at Pr5, −6.26 (asymmetry 0.70) at Pr6 and +8.05 (asymmetry 0.06) at Pr7. That isn't given as a value, since the 4f electrons are frozen as a round shell, which leaves out their own gradient.", "At Ni2, a coarser mesh of k-points changes the gradient by 6%.", "By Löwdin's projections, Ni1's d orbitals hold 8.85 electrons, and dxy + dx²−y² − (dxz + dyz)/2 − dz² is −0.03, with z along the axis of Vzz; Ni2's d orbitals hold 8.85 electrons, and dxy + dx²−y² − (dxz + dyz)/2 − dz² is +0.01, with z along the axis of Vzz. These counts move charge from anions to cations, so they compare only between sites with like neighbours, and to about 0.03 electron. A positive imbalance makes Vzz more positive, but uneven p orbitals, which aren't counted, often outweigh it.", "The gradient at Ni1 and Ni2 is less sure than the known error says. In our repeats of gradients over 0.3 × 10²¹ V/m² that passed our other checks, our DFT code's and VASP's sizes differed by over a quarter at 17 of 48 sites of Ni and 12 of 44 of Ir, against 4% of all others.", "At Si1, Si2, Si3, Si4 and Si5, a coarser mesh of k-points may change the gradient by up to a quarter, or by 0.04 × 10²¹ V/m² where it is small.", "Where the asymmetry is near 1, Vzz's sign and axis say little.", "The remaining notes are on the crystal's structure and ground state.", "The magnetic order is undecided, since a rougher run with opposed spins, which are slight within the atomic spheres, ended near or below parallel spins and wasn't followed up. DFT often gives a metal weak moments, outside its 4f shells, that the real one lacks, so this one's may not be real. In the real crystal, ordered 4f spins can induce such weak moments, and set their order."]}, "run_times": {"this_property": ["Our DFT code, r²SCAN single point with electric field gradients, with its SCF unconverged (56 atoms, 84 k-points, spin-polarised): 32 min on 16 vCPUs (Intel Xeon).", "Our DFT code, r²SCAN single point with electric field gradients (56 atoms, 84 k-points, spin-polarised): 65 min on 32 vCPUs (Intel Xeon).", "Our DFT code, r²SCAN single point with electric field gradients (56 atoms, 40 k-points, spin-polarised): 8.2 min on 16 vCPUs (Intel Xeon).", "Our DFT code, r²SCAN single point, with its SCF unconverged (56 atoms, 72 k-points, spin-polarised): 34 min on 16 vCPUs (Intel Xeon).", "Our DFT code, r²SCAN single point (56 atoms, 72 k-points, spin-polarised): 39 min on 32 vCPUs (Intel Xeon).", "Together these used 75 vCPU-hours."]}}